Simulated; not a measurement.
{"formula": "MnP4O12", "space_group": "P2_1", "property": "magnetic ground state among collinear orders", "method": {"name": "r²SCAN+U (U = 1.7 eV on Mn)", "program": "dft", "known_error": "On oxides and halides with a U in our tests, it told rightly whether a magnet has a net moment or is an antiferromagnet in 158 of 184, missed measured ordered moments by 0.3 μB on average, and gave an order to 10 of 11 that really have none."}, "notes": ["The moments are spins alone, and a site's is that within a sphere whose radius is about 0.4 of its atom's shortest bond.", "In our tests on oxides, the gap in r²SCAN with a U missed measured ones by 0.5 eV on average, and was about as often too wide as too narrow."], "caution": "Some of these results are doubtful; see the notes after them.", "values": {"magnetic_order": "ferromagnetic", "kind_of_order_is_decided_in_this_method": false, "net_moment_μB_per_formula_unit": 3.0, "magnetisation_T": 0.15, "site_moments_μB": {"Mn": 2.56}, "list_of_orders": [{"order": "parallel spins", "energy_meV_per_magnetic_atom": 0}, {"order": "spins opposed in none of the Mn–Mn pairs at 5.02 Å, half at 6.62 Å and none at 7.25 Å", "energy_meV_per_magnetic_atom": 0.2}, {"order": "spins opposed in none of the Mn–Mn pairs at 5.02 Å, none at 6.62 Å and all at 7.25 Å", "energy_meV_per_magnetic_atom": 0.2}, {"order": "spins opposed in none of the Mn–Mn pairs at 5.02 Å, all at 6.62 Å and none at 7.25 Å", "energy_meV_per_magnetic_atom": 0.3}, {"order": "spins opposed in all of the Mn–Mn pairs at 5.02 Å, all at 6.62 Å and all at 7.25 Å", "energy_meV_per_magnetic_atom": 1.0}]}, "structure": {"cell": {"a": 5.016, "b": 13.243, "c": 7.255, "beta": 101.57}, "sites": [["Mn", "2a", 0.0089, -0.002, 0.0137], ["P", "2a", 0.2758, 0.5924, 0.3627], ["P", "2a", 0.3847, 0.943, 0.4102], ["P", "2a", 0.4688, 0.3615, 0.9305], ["P", "2a", 0.4815, 0.1342, 0.9489], ["O", "2a", 0.1228, 0.5067, 0.2434], ["O", "2a", 0.1331, 0.9811, 0.2729], ["O", "2a", 0.1364, 0.686, 0.387], ["O", "2a", 0.1969, 0.3762, 0.9837], ["O", "2a", 0.2136, 0.1194, 0.009], ["O", "2a", 0.2831, 0.5766, 0.9345], ["O", "2a", 0.3521, 0.8927, 0.5813], ["O", "2a", 0.3038, 0.9255, 0.9622], ["O", "2a", 0.4421, 0.7492, 0.021], ["O", "2a", 0.4195, 0.541, 0.5538], ["O", "2a", 0.447, 0.3737, 0.7137], ["O", "2a", 0.4586, 0.1131, 0.7353]], "relaxed_in": "r²SCAN+U (U = 1.7 eV on Mn)", "starting_structure": "a calculated one from the Materials Project"}, "ground_state": {"method": "r²SCAN+U", "program": "dft", "energy_above_hull_meV_per_atom": 41}, "notes_on_the_results": {"notes": ["By their coarse meshes of k-points, the list's energies can be several meV off.", "The crystal's relaxation moved far from the starting structure.", "Another structure of this formula, one from the Materials Project in space group Pbcn, lies 9 meV per atom below the crystal.", "The magnetic order is undecided, since the lowest states are too close to rank with confidence. One of them has opposed spins and no net moment, and the values are for another.", "This is the lowest state found from 13 collinear starts. The list's distances and energies, per Mn, are from rougher runs with fewer k-points, on the structure relaxed from parallel spins. An order that turns over less often, as with two layers up and two down, lies closer to parallel spins, at +0.2 meV per Mn with the full k-points, but isn't counted as the best other state. In the rougher runs, an opposed order at +1.4 meV per Mn has a gap in r²SCAN+U that is 0.10 eV wider than parallel spins'. The list leaves out further states, from +0.4 up."]}}